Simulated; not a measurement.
{"molecule": "Fe(CO)3(OH2)", "what": "The cross section and rate for the ionisation of aquatricarbonyliron by electrons, with its polarisability, in the gas", "formula": "C3H2FeO4", "ligands": {"CO": "carbonyl", "OH2": "aqua"}, "about": "Each species is calculated as one molecule in vacuum, in its lowest form found. Molecules are chosen to fill series, and some have never been made.", "series": ["The ions of M(CO)3(OH2), in the gas", "The ions of Fe(CO)3L (L neutral), in the gas"], "method": {"structure": "The lowest form found of the neutral, a triplet, from starts that the learned potential OrbMol-v2 proposed. It was relaxed in ωB97X-D3(BJ), in PySCF.", "cross_section": "The binary-encounter-Bethe (BEB) model of Kim and Rudd (Phys. Rev. A 50, 3954), a formula with no fitted constant, on the binding and kinetic energies of Hartree–Fock orbitals from PySCF 2.15.1. Those are in def2-TZVP. The level with the largest share (72%) of the orbital that ωB97X-D3(BJ)'s ion lacks is moved to ωB97M-V's vertical ionisation energy, as is any that lies above that, and the others keep Hartree–Fock's energies, which are often too deep. The rates depend strongly on those levels, so they're rougher than the peak. It's the total over all the ions that a collision gives, but leaves out excitation followed by autoionisation. Orbitals of like energies are listed together. Atoms beyond Ne have that basis uncontracted, and SBKJC core potentials, after Huo and Kim (Chem. Phys. Lett. 319, 576). Ionisation from those cores is left out.", "on_G₀W₀'s_levels": "The same sum, on ωB97X-D3(BJ)'s orbitals in that basis, with their binding energies from PySCF's G₀W₀ (density-fitted, by analytic continuation), and with no level moved. Each estimates a band of the photoelectron spectrum, without spin–orbit coupling, though beyond about 20 eV a real band often breaks up into satellites. Levels that DFT puts deeper than 40 eV only keep DFT's energies, and are marked so. A level's make-up is Löwdin's, in the free atoms' orbitals. Each spin has levels of its own, which only roughly stand for the ion's multiplets.", "dipole_and_polarisability": "ωB97M-V without its VV10 term, in PySCF, with all electrons in x2c-TZVPPall and diffuse functions. The polarisability is the electronic part alone, from the dipole in small static fields."}, "checks_against_measurements": ["On 1 measured peak cross section of a transition metal's compound, BEB on Hartree–Fock's levels is off by 0.30 Å² (2.0%), but that is too few to judge. BEB on G₀W₀'s levels is off by 9.7%.", "The rates, and the cross sections away from the peak, aren't checked.", "On 23 measured first photoelectron bands of transition metals' compounds (mostly closed shells), G₀W₀ is off by a mean of 0.25 eV (2.6%) and at most 0.7 eV, which passes the limit of 5% that was set beforehand. Their deeper levels aren't checked.", "On 16 measured polarisabilities (of hydrides, halides, three metallocenes and OsO4), ωB97M-V is off by a mean of 0.31 Å³ (3.6%), which passes the limit of 6% that was set beforehand, as do its trends. It had no case like this one, so this counts as unchecked."], "doubts": ["Some of these results are doubtful; see the notes after them."], "vertical_ionisation_energy_eV": {"ωB97M-V": 6.99, "PBE0-D3(BJ)": 7.22, "r²SCAN-D4": 7.68, "B2GP-PLYP-D3(BJ)": 6.93, "CCSD(T)": 7.25}, "Hartree–Fock_orbitals_[binding_eV,kinetic_eV,electrons]": [[6.5, 46.5, 1, "moved to the ionisation energy"], [6.6, 58.5, 1, "moved to the ionisation energy"], [9.8, 134.1, 1], [12.4, 105.2, 2], [15.0, 107.0, 2], [15.2, 71.3, 1], [15.7, 57.5, 3], [16.1, 55.4, 2], [16.5, 72.4, 1], [16.6, 54.4, 2], [16.8, 110.7, 1], [17.0, 54.2, 2], [17.0, 60.4, 1], [17.5, 53.5, 2], [17.6, 120.1, 2], [18.1, 89.1, 1], [18.3, 53.2, 1], [18.8, 126.3, 1], [19.2, 123.8, 1], [19.3, 57.4, 1], [19.9, 83.5, 1], [20.9, 83.6, 2], [21.2, 67.7, 3], [22.0, 57.4, 1], [22.4, 49.9, 2], [39.8, 75.7, 7], [40.3, 78.2, 1], [68.4, 102.0, 3], [80.3, 105.5, 3], [109.8, 55.7, 1], [119.8, 56.8, 1], [308.2, 436.1, 6], [561.3, 794.4, 8]], "BEB_cross_section_Å²": {"8 eV": 0.221, "10 eV": 0.668, "12 eV": 1.1, "15 eV": 1.71, "20 eV": 3.42, "30 eV": 7.28, "50 eV": 11.2, "70 eV": 12.7, "100 eV": 13.1, "200 eV": 11.6, "500 eV": 7.48, "1000 eV": 4.72}, "its_peak": {"eV": 99, "Å²": 13.1}, "BEB_rate_coefficient_for_Maxwellian_electrons_m³_per_s": {"kT = 2 eV": {"value": 7e-16, "with_the_methods'_highest_and_lowest_ionisation_energies": [4.5e-16, 7.3e-16]}, "kT = 3 eV": {"value": 3.4e-15, "with_the_methods'_highest_and_lowest_ionisation_energies": [2.5e-15, 3.5e-15]}, "kT = 5 eV": {"value": 1.6e-14, "with_the_methods'_highest_and_lowest_ionisation_energies": [1.4e-14, 1.6e-14]}, "kT = 10 eV": {"value": 7.7e-14, "with_the_methods'_highest_and_lowest_ionisation_energies": [7.1e-14, 7.7e-14]}}, "on_G₀W₀'s_levels": {"G₀W₀_levels_[binding_eV,kinetic_eV,electrons,make-up]": [[6.9, 113.7, 1, "58% Fe 3d, 20% O 2p"], [7.1, 133.6, 2, "74% Fe 3d"], [7.6, 137.3, 2, "58% Fe 3d"], [8.2, 152.3, 1, "75% Fe 3d"], [8.5, 162.5, 2, "86% Fe 3d"], [13.8, 59.7, 2, "35% C 2s, 25% C 2p"], [14.0, 80.7, 1, "28% Fe 3d, 27% O 2p"], [14.2, 81.1, 1, "32% O 2p, 28% Fe 3d"], [14.7, 63.0, 2, "91% O 2p"], [15.0, 54.8, 8, "65% O 2p, 28% C 2p"], [15.2, 53.6, 4, "61% O 2p, 33% C 2p"], [15.5, 53.2, 2, "46% O 2p, 27% C 2p"], [17.2, 59.9, 2, "80% O 2p"], [18.1, 71.6, 4, "55% O 2p, 20% O 2s"], [18.5, 59.1, 2, "36% O 2p, 28% C 2s"], [21.0, 50.5, 2, "70% O 2p, 27% H 1s"], [34.1, 77.0, 8, "61% O 2s"], [60.8, 102.6, 3, "99% Fe 3p", "DFT's"], [63.8, 103.9, 3, "99% Fe 3p", "DFT's"], [96.2, 55.7, 1, "96% Fe 3s", "DFT's"], [99.0, 56.2, 1, "96% Fe 3s", "DFT's"], [282.2, 435.4, 6, "99% C 1s", "DFT's"], [524.7, 793.7, 8, "100% O 1s", "DFT's"]], "BEB_cross_section_Å²": {"8 eV": 0.179, "10 eV": 0.803, "12 eV": 1.42, "15 eV": 2.29, "20 eV": 5.2, "30 eV": 10.0, "50 eV": 14.6, "70 eV": 16.3, "100 eV": 16.7, "200 eV": 14.7, "500 eV": 9.42, "1000 eV": 5.94}, "its_peak": {"eV": 96, "Å²": 16.8}, "BEB_rate_coefficient_for_Maxwellian_electrons_m³_per_s": {"kT = 2 eV": 8.4e-16, "kT = 3 eV": 4.4e-15, "kT = 5 eV": 2.2e-14, "kT = 10 eV": 1.1e-13}, "agreement": "Its first level, at 6.90 eV, is 1% below ωB97M-V's vertical ionisation energy. Its peak is 28% above that on Hartree–Fock's levels, and its rate at kT = 3 eV is 31% above theirs."}, "in_ωB97M-V": {"dipole_moment_D": 6.21, "mean_polarisability_Å³": 13.0}, "atoms_in_ωB97X-D3(BJ)_Å": "Fe 0.000 0.000 0.000; C -0.478 1.600 -0.758; O -0.716 2.621 -1.217; C 0.647 0.642 1.599; O 1.084 1.085 2.557; C 1.602 -0.214 -0.866; O 2.616 -0.289 -1.391; O -1.353 -1.628 -0.151; H -2.271 -1.394 -0.322; H -1.102 -2.283 -0.809", "notes_on_the_results": {"doubts": ["In the reference determinant of CCSD(T), Fe(CO)3(OH2) is a mixture of spins (⟨S²⟩ is 2.55, against 2.00 for a pure triplet), which makes CCSD(T) and B2GP-PLYP-D3(BJ) less sure."]}, "run_times": ["ωB97X-D3(BJ) relaxations of a neutral species, with its vibrations, and its single points in four functionals and with spin–orbit coupling, and its ions at that structure, its Hartree–Fock orbitals and its dipole in small fields, in PySCF (10 atoms): 1,979 s on 8 vCPUs (Intel Xeon).", "ωB97X-D3(BJ) single points of a neutral and its cation, with the neutral's Hartree–Fock orbitals and G0W0 levels, in PySCF (10 atoms): 128 s on 8 vCPUs (AMD EPYC)."]}